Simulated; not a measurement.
{"formula": "Ba5Ca7", "space_group": "Pmm2", "property": "orbital make-up of the electronic states", "method": {"name": "r²SCAN, with Löwdin's projections of the states", "program": "our DFT code", "known_error": "In our tests on 61 crystals, our DFT code and VASP agreed within 0.05 eV on a centre and 1 point on a share nine times in ten, but another choice of orbitals often changes a share by 10 to 60% of itself, and typically moves a centre by 0.1 eV, or by 0.3 for an early metal's d and 0.7 for a metal's p."}, "notes": ["Our DFT code projects the states on free atoms' orbitals, made orthogonal by Löwdin's method, and our own script averages over energy, so counts and shares are approximate.", "A shell's centre is the mean energy of the middle 80% of its filled states, over all its element's atoms, and its marks are the means around their 10% and 90% points. Its count includes its share of the bonds, so a formally empty shell has one too.", "Energies are from the Fermi level, and states are counted down to −17 eV. A shell may have gaps between its marks, so its centre is a mean and needn't be a level. Weight in a distant band can pull a mark far out, and the centre too.", "Densities of states are of both spins, and are converged to about 5%, except beside narrow peaks and in dips. Those at the Fermi level are averaged over about 0.1 eV, so beside a steep edge they take in its tail.", "The rest of the states lies in shells that aren't named, such as most elements' outer s, or in no orbital, as between the atoms. Most metals' empty p shells aren't projected on, so their neighbours' counts and shares take in part of that weight.", "The empty d shells of Ba and Ca are projected on for the shares, and not for the counts.", "The d shells of Ba and Ca are wide enough to take in part of the neighbours' states, so their weight at the Fermi level can be too high.", "These states are calculated without spin–orbit coupling, which would split Ba 5p."], "caution": "The crystal's structure or ground state is in some doubt; see the notes after the results.", "values": {"filled_shells": {"Ba 5p": {"electrons_per_atom": 6.0, "centre_eV": -14.45, "lower_mark_eV": -14.7, "upper_mark_eV": -14.3}}, "states_at_the_fermi_level_per_eV_per_atom": 0.89, "mean_states_per_eV_per_atom_in_ranges_from_the_fermi_level": {"−1.5 to 0 eV": 0.95, "−0.3 to 0 eV": 1.17, "0 to 0.3 eV": 0.89, "0 to 1.5 eV": 1.49}, "shares_at_the_fermi_level_percent": {"Ba 5d": 50, "Ca 3d": 32, "the rest": 19}, "states_at_the_fermi_level_per_eV_per_atom_of_its_element": {"Ba 5d": 1.06, "Ca 3d": 0.48}}, "structure": {"cell": {"a": 4.194, "b": 12.616, "c": 11.959}, "sites": [["Ba", "1a", 0, 0, 0], ["Ba", "2g", 0, 0.3378, 0.4751], ["Ba", "2h", 0.5, 0.168, 0.7328], ["Ca", "1a", 0, 0, 0.4617], ["Ca", "1d", 0.5, 0.5, 0.218], ["Ca", "1d", 0.5, 0.5, 0.7563], ["Ca", "2g", 0, 0.3394, 0.9961], ["Ca", "2h", 0.5, 0.1717, 0.2321]], "relaxed_in": "r²SCAN", "starting_structure": "a calculated one from the Alexandria database"}, "ground_state": {"method": "r²SCAN", "program": "our DFT code", "energy_above_hull_meV_per_atom": 22, "magnetic_order": "ferrimagnetic", "kind_of_order_is_decided_in_this_method": false}, "notes_on_the_results": {"notes": ["Within 1.5 eV of the Fermi level the density of states, per eV and atom and averaged over about 0.1 eV, is highest (2.55) at the upper end of that range. Within 1.5 eV of the Fermi level it is lowest (0.55) at the lower end of that range.", "The remaining notes are on the crystal's structure and ground state.", "DFT often gives a metal weak moments that the real one lacks, so this one's may not be real."]}, "run_times": {"this_property": ["Our DFT code, r²SCAN single point with density of states, 2 runs (12 atoms, 81 k-points, 576-point k-mesh for the density of states, spin-polarised): 11 to 14 min each on 16 vCPUs (AMD EPYC).", "Our DFT code, r²SCAN single point with density of states, 2 runs (12 atoms, 325 k-points, 576-point k-mesh for the density of states, spin-polarised): 19 to 21 min each on 32 vCPUs.", "Together these used 28 vCPU-hours.", "Of these, the runs added for the analysis of the shells used 15 vCPU-hours.", "Of these, the runs added for the analysis of the Fermi level used 13 vCPU-hours."]}}